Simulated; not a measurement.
{"series": "H₂ splitting across the bonds of hydrogenated amorphous silicon carbonitride (SiCN:H) with 39% H", "what_changes": "the bond", "about": "These values are gathered from the members' own records, and the series may have further members that aren't given here. A pair of members is compared in the methods that have both. The methods disagree on it if two put it in opposite orders, each by more than any stated margin, and it's otherwise too close to tell if one is within that margin. Signs are counted likewise. A percentage is null where the mean size is within the margin. Agreement between methods doesn't show that they're right.", "quantities": [{"quantity": "the lowest top over the free gas, in eV", "methods_and_checks": ["Plane-wave PAW DFT in VASP 6.6.1, at Γ, in periodic amorphous cells with no surface, which a learned potential quenched or annealed and DFT relaxed. The learned potential PET-MAD searched the bonds, and r²SCAN+rVV10 repeated a few. The other methods are single points at its structures. A molecule H–Y splits across a bond M–X, to give M–Y and X–H. It reacts, with no second one to help it, and energies have no zero-point term. A top is a path's highest saddle, and its barrier counts from the lowest minimum found before it, inside the film. A lowest value is among the few bonds that DFT repeated, and a typical one is a mean over about three near the potential's median. Energies over the free gas include the strain of making room in a cell of fixed volume, which a surface would spare, and which can outweigh the bonds' own energies in a dense film or for a large molecule. At a metal, Y usually ends among several cations, of which M is only one and needn't be the nearest, so a film's different bonds can give much the same products. In a silicate X may have no second Si, so that the reaction there cuts no bridge between two Si. These reactions missed our thin check against measurements: the lowest energies of reaction were about 1.1 eV (530%) too low, the measured ones lay between our lowest and typical ones, and one of three orders was wrong. In small molecules all four functionals put such tops about 0.2 eV (15%) under CCSD(T)'s, so their agreement doesn't bound the error. A typical value is also unsure by about 0.2 eV (11 to 27%), from the choice of bonds. In films with a metal, a harder search moved values by up to 0.4 eV (about half their size), and a large molecule's typical ones by far more."], "members": [{"member": "Si–C", "r²SCAN+rVV10": 1.75, "r²SCAN": 1.84, "rev-vdW-DF2": 1.82, "PBE0-D3(BJ)": 1.72}, {"member": "Si–CH₃", "r²SCAN+rVV10": 2.56, "r²SCAN": 2.66, "rev-vdW-DF2": 2.5, "PBE0-D3(BJ)": 2.56}, {"member": "Si–H", "r²SCAN+rVV10": 1.8, "r²SCAN": 1.9, "rev-vdW-DF2": 1.71, "PBE0-D3(BJ)": 1.69}, {"member": "Si–N", "note": "M and X stay bonded.", "r²SCAN+rVV10": 1.57, "r²SCAN": 1.67, "rev-vdW-DF2": 1.54, "PBE0-D3(BJ)": 1.51}], "agreement": {"margin": 0.1, "all methods": {"on_each_member's_sign": {"agree": 4, "disagree": 0}, "on_each_pair's_order": {"agree": 5, "disagree": 0, "too_close_to_tell": 1}}, "r²SCAN against r²SCAN+rVV10": {"on_each_member's_sign": {"agree": 4, "disagree": 0}, "on_each_pair's_order": {"agree": 5, "disagree": 0, "too_close_to_tell": 1}, "mean_difference": 0.0975, "mean_absolute_difference_as_percent_of_the_mean_size": 5.1, "mean_absolute_difference_in_changes_between_members_as_percent_of_their_mean_size": 1.0}, "rev-vdW-DF2 against r²SCAN+rVV10": {"on_each_member's_sign": {"agree": 4, "disagree": 0}, "on_each_pair's_order": {"agree": 5, "disagree": 0, "too_close_to_tell": 1}, "mean_difference": -0.0275, "mean_absolute_difference_as_percent_of_the_mean_size": 3.3, "mean_absolute_difference_in_changes_between_members_as_percent_of_their_mean_size": 16.9}, "PBE0-D3(BJ) against r²SCAN+rVV10": {"on_each_member's_sign": {"agree": 4, "disagree": 0}, "on_each_pair's_order": {"agree": 5, "disagree": 0, "too_close_to_tell": 1}, "mean_difference": -0.05, "mean_absolute_difference_as_percent_of_the_mean_size": 2.6, "mean_absolute_difference_in_changes_between_members_as_percent_of_their_mean_size": 11.9}}}, {"quantity": "the barrier at the bond with the lowest top, in eV", "methods_and_checks": ["Plane-wave PAW DFT in VASP 6.6.1, at Γ, in periodic amorphous cells with no surface, which a learned potential quenched or annealed and DFT relaxed. The learned potential PET-MAD searched the bonds, and r²SCAN+rVV10 repeated a few. The other methods are single points at its structures. A molecule H–Y splits across a bond M–X, to give M–Y and X–H. It reacts, with no second one to help it, and energies have no zero-point term. A top is a path's highest saddle, and its barrier counts from the lowest minimum found before it, inside the film. A lowest value is among the few bonds that DFT repeated, and a typical one is a mean over about three near the potential's median. Energies over the free gas include the strain of making room in a cell of fixed volume, which a surface would spare, and which can outweigh the bonds' own energies in a dense film or for a large molecule. At a metal, Y usually ends among several cations, of which M is only one and needn't be the nearest, so a film's different bonds can give much the same products. In a silicate X may have no second Si, so that the reaction there cuts no bridge between two Si. These reactions missed our thin check against measurements: the lowest energies of reaction were about 1.1 eV (530%) too low, the measured ones lay between our lowest and typical ones, and one of three orders was wrong. In small molecules all four functionals put such tops about 0.2 eV (15%) under CCSD(T)'s, so their agreement doesn't bound the error. A typical value is also unsure by about 0.2 eV (11 to 27%), from the choice of bonds. In films with a metal, a harder search moved values by up to 0.4 eV (about half their size), and a large molecule's typical ones by far more."], "members": [{"member": "Si–C", "r²SCAN+rVV10": 1.86, "r²SCAN": 1.87, "rev-vdW-DF2": 1.95, "PBE0-D3(BJ)": 1.86}, {"member": "Si–CH₃", "r²SCAN+rVV10": 2.65, "r²SCAN": 2.66, "rev-vdW-DF2": 2.6, "PBE0-D3(BJ)": 2.68}, {"member": "Si–H", "r²SCAN+rVV10": 1.6, "r²SCAN": 1.61, "rev-vdW-DF2": 1.48, "PBE0-D3(BJ)": 1.55}, {"member": "Si–N", "note": "M and X stay bonded.", "r²SCAN+rVV10": 1.68, "r²SCAN": 1.69, "rev-vdW-DF2": 1.66, "PBE0-D3(BJ)": 1.64}], "agreement": {"margin": 0.1, "all methods": {"on_each_member's_sign": {"agree": 4, "disagree": 0}, "on_each_pair's_order": {"agree": 5, "disagree": 0, "too_close_to_tell": 1}}, "r²SCAN against r²SCAN+rVV10": {"on_each_member's_sign": {"agree": 4, "disagree": 0}, "on_each_pair's_order": {"agree": 5, "disagree": 0, "too_close_to_tell": 1}, "mean_difference": 0.01, "mean_absolute_difference_as_percent_of_the_mean_size": 0.5, "mean_absolute_difference_in_changes_between_members_as_percent_of_their_mean_size": 0.0}, "rev-vdW-DF2 against r²SCAN+rVV10": {"on_each_member's_sign": {"agree": 4, "disagree": 0}, "on_each_pair's_order": {"agree": 5, "disagree": 0, "too_close_to_tell": 1}, "mean_difference": -0.025, "mean_absolute_difference_as_percent_of_the_mean_size": 3.6, "mean_absolute_difference_in_changes_between_members_as_percent_of_their_mean_size": 19.8}, "PBE0-D3(BJ) against r²SCAN+rVV10": {"on_each_member's_sign": {"agree": 4, "disagree": 0}, "on_each_pair's_order": {"agree": 5, "disagree": 0, "too_close_to_tell": 1}, "mean_difference": -0.015, "mean_absolute_difference_as_percent_of_the_mean_size": 1.5, "mean_absolute_difference_in_changes_between_members_as_percent_of_their_mean_size": 8.4}}}, {"quantity": "the lowest energy of reaction, in eV", "methods_and_checks": ["Plane-wave PAW DFT in VASP 6.6.1, at Γ, in periodic amorphous cells with no surface, which a learned potential quenched or annealed and DFT relaxed. The learned potential PET-MAD searched the bonds, and r²SCAN+rVV10 repeated a few. The other methods are single points at its structures. A molecule H–Y splits across a bond M–X, to give M–Y and X–H. It reacts, with no second one to help it, and energies have no zero-point term. A top is a path's highest saddle, and its barrier counts from the lowest minimum found before it, inside the film. A lowest value is among the few bonds that DFT repeated, and a typical one is a mean over about three near the potential's median. Energies over the free gas include the strain of making room in a cell of fixed volume, which a surface would spare, and which can outweigh the bonds' own energies in a dense film or for a large molecule. At a metal, Y usually ends among several cations, of which M is only one and needn't be the nearest, so a film's different bonds can give much the same products. In a silicate X may have no second Si, so that the reaction there cuts no bridge between two Si. These reactions missed our thin check against measurements: the lowest energies of reaction were about 1.1 eV (530%) too low, the measured ones lay between our lowest and typical ones, and one of three orders was wrong. In small molecules all four functionals put such tops about 0.2 eV (15%) under CCSD(T)'s, so their agreement doesn't bound the error. A typical value is also unsure by about 0.2 eV (11 to 27%), from the choice of bonds. In films with a metal, a harder search moved values by up to 0.4 eV (about half their size), and a large molecule's typical ones by far more."], "members": [{"member": "Si–C", "r²SCAN+rVV10": -1.13, "r²SCAN": -1.06, "rev-vdW-DF2": -1.02, "PBE0-D3(BJ)": -1.18}, {"member": "Si–CH₃", "r²SCAN+rVV10": -0.62, "r²SCAN": -0.83, "rev-vdW-DF2": -0.63, "PBE0-D3(BJ)": -0.56}, {"member": "Si–H", "note": "This is an exchange, so its energy is only that of the film's ending in another form.", "r²SCAN+rVV10": -0.41, "r²SCAN": -0.39, "rev-vdW-DF2": -0.45, "PBE0-D3(BJ)": -0.38}, {"member": "Si–N", "r²SCAN+rVV10": -0.79, "r²SCAN": -0.72, "rev-vdW-DF2": -0.67, "PBE0-D3(BJ)": -0.9}], "agreement": {"margin": 0.1, "all methods": {"on_each_member's_sign": {"agree": 4, "disagree": 0}, "on_each_pair's_order": {"agree": 5, "disagree": 1}}, "r²SCAN against r²SCAN+rVV10": {"on_each_member's_sign": {"agree": 4, "disagree": 0}, "on_each_pair's_order": {"agree": 5, "disagree": 1}, "mean_difference": -0.0125, "mean_absolute_difference_as_percent_of_the_mean_size": 12.5, "mean_absolute_difference_in_changes_between_members_as_percent_of_their_mean_size": 38.2}, "rev-vdW-DF2 against r²SCAN+rVV10": {"on_each_member's_sign": {"agree": 4, "disagree": 0}, "on_each_pair's_order": {"agree": 5, "disagree": 0, "too_close_to_tell": 1}, "mean_difference": 0.045, "mean_absolute_difference_as_percent_of_the_mean_size": 9.5, "mean_absolute_difference_in_changes_between_members_as_percent_of_their_mean_size": 25.8}, "PBE0-D3(BJ) against r²SCAN+rVV10": {"on_each_member's_sign": {"agree": 4, "disagree": 0}, "on_each_pair's_order": {"agree": 6, "disagree": 0}, "mean_difference": -0.0175, "mean_absolute_difference_as_percent_of_the_mean_size": 8.5, "mean_absolute_difference_in_changes_between_members_as_percent_of_their_mean_size": 25.3}}}, {"quantity": "a typical top over the free gas, in eV", "methods_and_checks": ["Plane-wave PAW DFT in VASP 6.6.1, at Γ, in periodic amorphous cells with no surface, which a learned potential quenched or annealed and DFT relaxed. The learned potential PET-MAD searched the bonds, and r²SCAN+rVV10 repeated a few. The other methods are single points at its structures. A molecule H–Y splits across a bond M–X, to give M–Y and X–H. It reacts, with no second one to help it, and energies have no zero-point term. A top is a path's highest saddle, and its barrier counts from the lowest minimum found before it, inside the film. A lowest value is among the few bonds that DFT repeated, and a typical one is a mean over about three near the potential's median. Energies over the free gas include the strain of making room in a cell of fixed volume, which a surface would spare, and which can outweigh the bonds' own energies in a dense film or for a large molecule. At a metal, Y usually ends among several cations, of which M is only one and needn't be the nearest, so a film's different bonds can give much the same products. In a silicate X may have no second Si, so that the reaction there cuts no bridge between two Si. These reactions missed our thin check against measurements: the lowest energies of reaction were about 1.1 eV (530%) too low, the measured ones lay between our lowest and typical ones, and one of three orders was wrong. In small molecules all four functionals put such tops about 0.2 eV (15%) under CCSD(T)'s, so their agreement doesn't bound the error. A typical value is also unsure by about 0.2 eV (11 to 27%), from the choice of bonds. In films with a metal, a harder search moved values by up to 0.4 eV (about half their size), and a large molecule's typical ones by far more."], "members": [{"member": "Si–C", "note": "It's over 3 bonds.", "r²SCAN+rVV10": 3.25, "r²SCAN": 3.34, "rev-vdW-DF2": 3.23, "PBE0-D3(BJ)": 3.22}, {"member": "Si–CH₃", "note": "It's over 3 bonds.", "r²SCAN+rVV10": 2.81, "r²SCAN": 2.9, "rev-vdW-DF2": 2.79, "PBE0-D3(BJ)": 2.8}, {"member": "Si–H", "note": "It's over 3 bonds.", "r²SCAN+rVV10": 2.51, "r²SCAN": 2.61, "rev-vdW-DF2": 2.49, "PBE0-D3(BJ)": 2.47}, {"member": "Si–N", "note": "It's over 3 bonds. A doubt at one of them: The path's stretches weren't all joined by saddles' own descents, so it may have a further hump.", "r²SCAN+rVV10": 2.37, "r²SCAN": 2.47, "rev-vdW-DF2": 2.31, "PBE0-D3(BJ)": 2.29}], "agreement": {"margin": 0.1, "all methods": {"on_each_member's_sign": {"agree": 4, "disagree": 0}, "on_each_pair's_order": {"agree": 6, "disagree": 0}}, "r²SCAN against r²SCAN+rVV10": {"on_each_member's_sign": {"agree": 4, "disagree": 0}, "on_each_pair's_order": {"agree": 6, "disagree": 0}, "mean_difference": 0.095, "mean_absolute_difference_as_percent_of_the_mean_size": 3.5, "mean_absolute_difference_in_changes_between_members_as_percent_of_their_mean_size": 1.4}, "rev-vdW-DF2 against r²SCAN+rVV10": {"on_each_member's_sign": {"agree": 4, "disagree": 0}, "on_each_pair's_order": {"agree": 6, "disagree": 0}, "mean_difference": -0.03, "mean_absolute_difference_as_percent_of_the_mean_size": 1.1, "mean_absolute_difference_in_changes_between_members_as_percent_of_their_mean_size": 4.1}, "PBE0-D3(BJ) against r²SCAN+rVV10": {"on_each_member's_sign": {"agree": 4, "disagree": 0}, "on_each_pair's_order": {"agree": 6, "disagree": 0}, "mean_difference": -0.04, "mean_absolute_difference_as_percent_of_the_mean_size": 1.5, "mean_absolute_difference_in_changes_between_members_as_percent_of_their_mean_size": 7.5}}}, {"quantity": "a typical barrier, in eV", "methods_and_checks": ["Plane-wave PAW DFT in VASP 6.6.1, at Γ, in periodic amorphous cells with no surface, which a learned potential quenched or annealed and DFT relaxed. The learned potential PET-MAD searched the bonds, and r²SCAN+rVV10 repeated a few. The other methods are single points at its structures. A molecule H–Y splits across a bond M–X, to give M–Y and X–H. It reacts, with no second one to help it, and energies have no zero-point term. A top is a path's highest saddle, and its barrier counts from the lowest minimum found before it, inside the film. A lowest value is among the few bonds that DFT repeated, and a typical one is a mean over about three near the potential's median. Energies over the free gas include the strain of making room in a cell of fixed volume, which a surface would spare, and which can outweigh the bonds' own energies in a dense film or for a large molecule. At a metal, Y usually ends among several cations, of which M is only one and needn't be the nearest, so a film's different bonds can give much the same products. In a silicate X may have no second Si, so that the reaction there cuts no bridge between two Si. These reactions missed our thin check against measurements: the lowest energies of reaction were about 1.1 eV (530%) too low, the measured ones lay between our lowest and typical ones, and one of three orders was wrong. In small molecules all four functionals put such tops about 0.2 eV (15%) under CCSD(T)'s, so their agreement doesn't bound the error. A typical value is also unsure by about 0.2 eV (11 to 27%), from the choice of bonds. In films with a metal, a harder search moved values by up to 0.4 eV (about half their size), and a large molecule's typical ones by far more."], "members": [{"member": "Si–C", "note": "It's over 3 bonds.", "r²SCAN+rVV10": 3.29, "r²SCAN": 3.29, "rev-vdW-DF2": 3.27, "PBE0-D3(BJ)": 3.3}, {"member": "Si–CH₃", "note": "It's over 3 bonds.", "r²SCAN+rVV10": 2.93, "r²SCAN": 2.93, "rev-vdW-DF2": 2.92, "PBE0-D3(BJ)": 2.94}, {"member": "Si–H", "note": "It's over 3 bonds.", "r²SCAN+rVV10": 2.57, "r²SCAN": 2.59, "rev-vdW-DF2": 2.56, "PBE0-D3(BJ)": 2.58}, {"member": "Si–N", "note": "It's over 3 bonds. A doubt at one of them: The path's stretches weren't all joined by saddles' own descents, so it may have a further hump.", "r²SCAN+rVV10": 2.44, "r²SCAN": 2.45, "rev-vdW-DF2": 2.38, "PBE0-D3(BJ)": 2.38}], "agreement": {"margin": 0.1, "all methods": {"on_each_member's_sign": {"agree": 4, "disagree": 0}, "on_each_pair's_order": {"agree": 6, "disagree": 0}}, "r²SCAN against r²SCAN+rVV10": {"on_each_member's_sign": {"agree": 4, "disagree": 0}, "on_each_pair's_order": {"agree": 6, "disagree": 0}, "mean_difference": 0.0075, "mean_absolute_difference_as_percent_of_the_mean_size": 0.3, "mean_absolute_difference_in_changes_between_members_as_percent_of_their_mean_size": 2.4}, "rev-vdW-DF2 against r²SCAN+rVV10": {"on_each_member's_sign": {"agree": 4, "disagree": 0}, "on_each_pair's_order": {"agree": 6, "disagree": 0}, "mean_difference": -0.025, "mean_absolute_difference_as_percent_of_the_mean_size": 0.9, "mean_absolute_difference_in_changes_between_members_as_percent_of_their_mean_size": 5.5}, "PBE0-D3(BJ) against r²SCAN+rVV10": {"on_each_member's_sign": {"agree": 4, "disagree": 0}, "on_each_pair's_order": {"agree": 6, "disagree": 0}, "mean_difference": -0.0075, "mean_absolute_difference_as_percent_of_the_mean_size": 0.8, "mean_absolute_difference_in_changes_between_members_as_percent_of_their_mean_size": 7.2}}}, {"quantity": "a typical energy of reaction, in eV", "methods_and_checks": ["Plane-wave PAW DFT in VASP 6.6.1, at Γ, in periodic amorphous cells with no surface, which a learned potential quenched or annealed and DFT relaxed. The learned potential PET-MAD searched the bonds, and r²SCAN+rVV10 repeated a few. The other methods are single points at its structures. A molecule H–Y splits across a bond M–X, to give M–Y and X–H. It reacts, with no second one to help it, and energies have no zero-point term. A top is a path's highest saddle, and its barrier counts from the lowest minimum found before it, inside the film. A lowest value is among the few bonds that DFT repeated, and a typical one is a mean over about three near the potential's median. Energies over the free gas include the strain of making room in a cell of fixed volume, which a surface would spare, and which can outweigh the bonds' own energies in a dense film or for a large molecule. At a metal, Y usually ends among several cations, of which M is only one and needn't be the nearest, so a film's different bonds can give much the same products. In a silicate X may have no second Si, so that the reaction there cuts no bridge between two Si. These reactions missed our thin check against measurements: the lowest energies of reaction were about 1.1 eV (530%) too low, the measured ones lay between our lowest and typical ones, and one of three orders was wrong. In small molecules all four functionals put such tops about 0.2 eV (15%) under CCSD(T)'s, so their agreement doesn't bound the error. A typical value is also unsure by about 0.2 eV (11 to 27%), from the choice of bonds. In films with a metal, a harder search moved values by up to 0.4 eV (about half their size), and a large molecule's typical ones by far more."], "members": [{"member": "Si–C", "note": "It's over 3 bonds.", "r²SCAN+rVV10": 1.52, "r²SCAN": 1.59, "rev-vdW-DF2": 1.54, "PBE0-D3(BJ)": 1.44}, {"member": "Si–CH₃", "note": "It's over 3 bonds.", "r²SCAN+rVV10": -0.21, "r²SCAN": -0.38, "rev-vdW-DF2": -0.19, "PBE0-D3(BJ)": -0.21}, {"member": "Si–H", "note": "It's over 3 bonds. This is an exchange, so its energy is only that of the film's ending in another form.", "r²SCAN+rVV10": 0.0, "r²SCAN": 0.0, "rev-vdW-DF2": 0.0, "PBE0-D3(BJ)": 0.0}, {"member": "Si–N", "note": "It's over 3 bonds.", "r²SCAN+rVV10": 1.13, "r²SCAN": 1.21, "rev-vdW-DF2": 1.16, "PBE0-D3(BJ)": 1.04}], "agreement": {"margin": 0.1, "all methods": {"on_each_member's_sign": {"agree": 3, "disagree": 0, "too_close_to_tell": 1}, "on_each_pair's_order": {"agree": 6, "disagree": 0}}, "r²SCAN against r²SCAN+rVV10": {"on_each_member's_sign": {"agree": 3, "disagree": 0, "too_close_to_tell": 1}, "on_each_pair's_order": {"agree": 6, "disagree": 0}, "mean_difference": -0.005, "mean_absolute_difference_as_percent_of_the_mean_size": 11.2, "mean_absolute_difference_in_changes_between_members_as_percent_of_their_mean_size": 13.0}, "rev-vdW-DF2 against r²SCAN+rVV10": {"on_each_member's_sign": {"agree": 3, "disagree": 0, "too_close_to_tell": 1}, "on_each_pair's_order": {"agree": 6, "disagree": 0}, "mean_difference": 0.0175, "mean_absolute_difference_as_percent_of_the_mean_size": 2.4, "mean_absolute_difference_in_changes_between_members_as_percent_of_their_mean_size": 1.4}, "PBE0-D3(BJ) against r²SCAN+rVV10": {"on_each_member's_sign": {"agree": 3, "disagree": 0, "too_close_to_tell": 1}, "on_each_pair's_order": {"agree": 6, "disagree": 0}, "mean_difference": -0.0425, "mean_absolute_difference_as_percent_of_the_mean_size": 5.9, "mean_absolute_difference_in_changes_between_members_as_percent_of_their_mean_size": 5.5}}}]}